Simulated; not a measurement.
{"formula": "Mg3RuRh2Sn3", "space_group": "P-62m", "property": "Bader charges", "method": {"name": "r²SCAN, with Bader's analysis of the density", "program": "our DFT code", "known_error": "In our tests on over 100 crystals, our DFT code's and VASP's mean charges of an element differed by 0.01 e in the median, and by about 0.3 e at most, in perchlorates, where our DFT code's match a calculation with all the electrons."}, "notes": ["A Bader charge is not an oxidation state: in a salt it's usually smaller, and in an alloy it also counts how the atoms share the space.", "Our own script averages the atoms' charges, and gives any maximum of the density on a bond between two like atoms of a non-metal or metalloid to those atoms.", "Electrons between the atoms, as in an electride, count as an atom's unless the density has a maximum there.", "The values leave out spin–orbit coupling."], "structure": {"cell": {"a": 7.539, "c": 3.271}, "sites": [["Mg", "3f", 0.3845, 0, 0], ["Ru", "1a", 0, 0, 0], ["Rh", "2d", "1/3", "2/3", 0.5], ["Sn", "3g", 0.7142, 0, 0.5]], "relaxed_in": "r²SCAN", "starting_structure": "a calculated one from the Alexandria database"}, "values": {"mean_charges_e": {"Mg": 1.59, "Ru": -1.26, "Rh": -1.59, "Sn": -0.12}, "mean_basin_volumes_Å3": {"Mg": 5.9, "Ru": 22.2, "Rh": 26.5, "Sn": 22.7}}, "ground_state": {"method": "r²SCAN", "program": "our DFT code", "energy_above_hull_meV_per_atom": 52, "magnetic_order": "none"}, "run_times": {"this_property": ["Our DFT code, r²SCAN single point with Bader charges (9 atoms, 735 k-points): 35 s on 4 vCPUs (AMD EPYC)."]}}